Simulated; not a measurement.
{"formula": "Sr2MnSi2O7", "space_group": "P-42_1m", "property": "lattice thermal conductivity", "of": {"temperature_K": 300}, "method": {"name": "the phonons' Boltzmann equation with three-phonon, four-phonon and isotope scattering but none by spins, and wave-like tunnelling between branches, on forces from r²SCAN+U", "program": "The DFT code, phono3py 4.13 and FourPhonon 1.3, with our own scripts for the force constants", "known_error": "In our test of r²SCAN near 300 K on 7 crystals with such strongly damped phonons, it was typically a factor of 1.4 from the measured value, and mostly too low. None of those was a metal or a magnet, or held hydrogen."}, "notes": ["The conductivity is a mean over directions, for the perfect lattice as it is at 0 K, whether or not that survives to this temperature.", "The force constants were fitted to the forces in 58 randomly displaced supercells, with Born charges found by perturbation theory with PBEsol+U, on the crystal as relaxed in that, with a U of 3.9 eV on Mn.", "The forces are those of the antiferromagnetic state that was calculated, at 0 K. Heat that the spins carry is left out, and so is their scattering of phonons. That scattering would lower the lattice's part, above all where the spins are disordered. In our test at 300 K, MnF₂, MnO and MnTe, and NiO and Fe₂O₃ with a U, came out at 0.7 to 1.4 times their measured conductivities, but Cr₂O₃ at 3.4 times.", "The strongest bonds set the cubic forces' share, which says little of a loosely held atom.", "The carriers' medians are weighted by the heat that each mode carries, and that of the free path needn't be the product of the other two. These medians follow whichever modes still carry the heat, so more scattering can raise them.", "Branches are counted from the lowest at each wavevector.", "The phonons' mesh has 225 wavevectors, and a listed mode's share of the heat is that of all its equivalent wavevectors together. The modes nearest Γ also stand for the longer waves that the mesh misses, so their shares, and those of the lowest frequencies, depend on the mesh.", "Tunnelling between branches is in the conductivity, and is left out of the shares of the heat and of the medians.", "The grains' walls are taken to scatter every phonon. The values by axis within one grain have the bulk crystal's tunnelling.", "An element's sites are numbered in the order in which the structure lists them.", "The heat capacity and the diffusivity too are the vibrations' alone.", "Wavevectors q are in the reciprocal axes of the conventional cell.", "The remaining notes are on the crystal's structure and ground state.", "In our tests on oxides of divalent Mn or Ni, the gap in r²SCAN with a U was mostly too narrow, by up to 1.8 eV.", "r²SCAN+U can choose the wrong magnetic order, or give one to a crystal that really has none."], "caution": "Some of these results are doubtful; see the notes after them.", "values": {"conductivity_W_per_m_K": 1.6, "conductivity_by_axis_W_per_m_K": {"a": 1.6, "b": 1.6, "c": 1.4}, "isotopically_pure_conductivity_W_per_m_K": 1.6, "conductivity_in_100_nm_grains_W_per_m_K": 1.3, "conductivity_by_axis_within_one_100_nm_grain_W_per_m_K": {"a": 1.4, "b": 1.4, "c": 1.2}, "frequency_below_which_heat_is_carried_in_100_nm_grains_cm-1": {"50%": 56, "90%": 242}, "percent_of_heat_by_the_lowest_three_branches_in_100_nm_grains": 65, "lattice_thermal_diffusivity_mm2_per_s": 0.75, "isochoric_heat_capacity_MJ_per_m3_K": 2.09, "heat_carriers": {"median_free_path_nm": 15, "median_speed_km_per_s": 2.9, "median_lifetime_ps": 5.1, "percent_of_heat_capacity_that_carries_half_the_heat": 0.46}, "frequency_below_which_heat_is_carried_cm-1": {"50%": 48, "90%": 188}, "percent_of_heat_by_frequency_cm-1": {"0 to 50": 51, "50 to 100": 28, "100 to 150": 7, "150 to 200": 4, "200 to 250": 2, "250 to 300": 1, "300 to 350": 1, "350 to 400": 0, "400 to 450": 1, "over 450": 4}, "percent_of_heat_by_branch": {"1": 20, "2": 32, "3": 21, "4": 3, "5": 1, "6": 1, "7 to 72": 23}, "modes_that_carry_the_most_heat": [{"branch": 2, "at": "q = (1/5, 0, 0)", "equivalent_wavevectors": 4, "frequency_cm-1": 29, "speed_km_per_s": 3.3, "lifetime_ps": 28, "percent_of_heat": 11.7}, {"branch": 1, "at": "q = (1/5, 0, 1/9)", "equivalent_wavevectors": 8, "frequency_cm-1": 34, "speed_km_per_s": 2.9, "lifetime_ps": 14, "percent_of_heat": 7.4}, {"branch": 3, "at": "q = (1/5, 0, 0)", "equivalent_wavevectors": 4, "frequency_cm-1": 48, "speed_km_per_s": 5.3, "lifetime_ps": 6.9, "percent_of_heat": 7.0}, {"branch": 3, "at": "q = (0, 0, 1/9)", "equivalent_wavevectors": 2, "frequency_cm-1": 43, "speed_km_per_s": 5.8, "lifetime_ps": 13, "percent_of_heat": 6.8}, {"branch": 2, "at": "q = (1/5, 1/5, 1/9)", "equivalent_wavevectors": 8, "frequency_cm-1": 44, "speed_km_per_s": 3.0, "lifetime_ps": 8.2, "percent_of_heat": 3.9}, {"branch": 2, "at": "q = (1/5, 0, 1/9)", "equivalent_wavevectors": 8, "frequency_cm-1": 36, "speed_km_per_s": 3.1, "lifetime_ps": 6.7, "percent_of_heat": 3.8}, {"branch": 3, "at": "q = (1/5, 0, 1/9)", "equivalent_wavevectors": 8, "frequency_cm-1": 60, "speed_km_per_s": 4.5, "lifetime_ps": 2.6, "percent_of_heat": 3.2}, {"branch": 3, "at": "q = (1/5, 1/5, 0)", "equivalent_wavevectors": 4, "frequency_cm-1": 69, "speed_km_per_s": 4.5, "lifetime_ps": 4.9, "percent_of_heat": 3.1}], "heat_capacity_weighted_anharmonic_linewidth_percent_of_frequency": 4.7, "cubic_forces_at_classical_thermal_displacements_percent_of_harmonic": 15, "four_phonon_percent_of_heat_carrying_phonons_scattering": 15, "tunnelling_percent_of_conductivity": 27}, "structure": {"cell": {"a": 8.143, "c": 5.157}, "sites": [["Sr", "4e", 0.1665, 0.6665, 0.4938], ["Mn", "2a", 0, 0, 0], ["Si", "4e", 0.3633, 0.8633, 0.0616], ["O", "2c", 0, 0.5, 0.8336], ["O", "4e", 0.3601, 0.8601, 0.7511], ["O", "8f", 0.0784, 0.196, 0.7915]], "relaxed_in": "r²SCAN+U (U = 1.7 eV on Mn)", "starting_structure": "a measured one from the Crystallography Open Database"}, "ground_state": {"method": "r²SCAN+U", "program": "dft", "energy_above_hull_meV_per_atom": 0, "magnetic_order": "antiferromagnetic"}, "notes_on_the_results": {"notes": ["The conductivity would be 15% higher without four-phonon scattering, and unchanged in the relaxation-time approximation.", "Our own correction for the longest sound waves, which phono3py's mesh samples poorly, gives 15% of the conductivity.", "Tunnelling isn't calculated again for the mean values without four-phonon scattering, with one isotope of each element and in grains, but is held at 0.42 W/(m K).", "By the fitted force constants, the lowest optical mode at Γ is 73 cm⁻¹, moving the atoms mostly perpendicular to c, with 83% of its kinetic energy on Sr; and the lowest mode of the waves that double the cell, at X, is 55 cm⁻¹, with 43% of its kinetic energy on Sr, 32% on O (19% on O3), 13% on Mn and 12% on Si.", "At 300 K its phonons are strongly damped. Heat then also shifts their frequencies, which is left out, and can change the value by a third or more.", "A separate calculation of its harmonic spectrum, by frozen waves, found no imaginary mode at its own wavevectors."]}, "run_times": {"this_property": ["Drawing of randomly displaced supercells: 2 s on 4 vCPUs (Intel Xeon).", "r²SCAN+U single point, 35 runs (spin-polarised): from 11 s (72 atoms, 4 k-points) to 3.2 min (120 atoms, 2×2×2 k-mesh) on 16 vCPUs, summing to 20 min.", "r²SCAN+U single point, 24 runs (spin-polarised): from 30 s (72 atoms, 4 k-points) to 5.6 min (120 atoms, 4 k-points) on 4 vCPUs, summing to 39 min.", "r²SCAN+U single point, 3 runs (spin-polarised): from 3 s to 4 s (both of those: 120 atoms, 2 k-points) on one H100 GPU, summing to 11 s.", "PBEsol+U single point, 2 runs (24 atoms, spin-polarised): 12 s (24 k-points) and 31 s (128 k-points) on 4 vCPUs (AMD EPYC 9R45).", "PBEsol+U relaxation (24 atoms, 24 k-points, spin-polarised, 6 steps): 34 s on 4 vCPUs (Intel Xeon 6975P-C).", "PBEsol+U single point with band energies (24 atoms, 128 k-points, bands at 42 k-points, spin-polarised): 98 s on 4 vCPUs (Intel Xeon 6975P-C).", "PBEsol+U single point with band energies (24 atoms, 128 k-points, bands at 6 k-points, spin-polarised): 14 s on 16 vCPUs (AMD EPYC).", "PBEsol+U DFPT permittivity and Born charges with their ground state (24 atoms, 24 k-points, 96-point k-mesh for the field's response in a reduced basis, spin-polarised): 2.2 min on 16 vCPUs (Intel Xeon).", "phono3py and FourPhonon, phonon Boltzmann transport with three-phonon scattering and randomly sampled four-phonon processes, after a fit of force constants to given forces (24 atoms, 225 three-phonon q-points): 4.4 min on 16 vCPUs (AMD EPYC).", "Together these used 10 vCPU-hours and 11 s of an H100."]}}